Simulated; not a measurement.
{"formula": "C10H6CdN12", "space_group": "I4_1/amd", "property": "band gap", "method": {"name": "HSE06, without phonons or spin–orbit coupling, but for the values that name the coupling", "program": "dft"}, "values": {"band_gap_eV": 4.43, "gap_type": "direct", "valence_top_at": "Γ", "conduction_bottom_at": "Γ", "least_direct_gap_eV": 4.43, "band_gap_with_spin_orbit_eV": 4.43}, "structure": {"origin_choice": 2, "cell": {"a": 6.448, "c": 32.548}, "sites": [["Cd", "4a", 0, 0.75, 0.125], ["C", "8e", 0, 0.25, 0.1218], ["C", "8e", 0, 0.25, 0.1665], ["C", "8e", 0, 0.25, 0.2479], ["C", "16h", 0, 0.0661, 0.2258], ["N", "16h", 0, 0.0647, 0.1848], ["N", "16h", 0, 0.0806, 0.0985], ["N", "16h", 0, 0.1484, 0.0596], ["H", "8e", 0, 0.25, 0.2812], ["H", "16h", 0, 0.0828, 0.7588]], "relaxed_in": "r²SCAN+rVV10", "starting_structure": "a measured one from the Crystallography Open Database"}, "ground_state": {"method": "r²SCAN+rVV10", "program": "dft", "energy_above_hull_meV_per_atom": 261, "band_gap_eV": 3.53, "magnetic_order": "none"}, "notes_on_the_results": {"notes": ["Spin–orbit coupling doesn't change the gap in r²SCAN on this structure, and so is taken not to change HSE06's."], "on_the_method": {"known_error": "In our tests on crystals other than halides to which it gave 4 to 6 eV, HSE06 missed 14 measured band gaps by 0.4 eV on average, nearly always too narrow, and 28 edges of absorption by as much, either way."}}, "run_times": {"this_property": ["HSE06 single point with band energies (58 atoms, 9 k-points, bands at 5 k-points): 52 s on 16 vCPUs (AMD EPYC).", "r²SCAN single point (58 atoms, 25 k-points): 19 s on 4 vCPUs (AMD EPYC).", "r²SCAN single point (58 atoms, 64 k-points): 12 s on 16 vCPUs (AMD EPYC).", "r²SCAN single point with band energies, 2 runs (58 atoms, 25 k-points): 13 s (bands at 17 k-points) and 17 s (bands at 27 k-points) on 16 vCPUs (AMD EPYC).", "r²SCAN+SOC single point with band energies (58 atoms, 25 k-points, with a search for the band edges over many further k-points): 27 s on 16 vCPUs (AMD EPYC).", "Together these used 34 vCPU-minutes.", "Of these, the runs added for a study of the band edges with spin–orbit coupling (methods run: r²SCAN, r²SCAN+SOC) used 20 vCPU-minutes.", "A calculation may also rest on runs that weren't added for it."]}}